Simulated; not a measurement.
{"formula": "Ba2Mg6Ge3", "space_group": "P-62m", "property": "relaxed structure and formation energy", "method": {"name": "r²SCAN", "program": "dft", "known_error": "On alloys and other crystals with few anions or none in our tests, it missed measured formation enthalpies by 0.05 eV per atom and volumes by 1.5% on average. Its competing phases and elements may have used any of our builds. Put on one zero, their energies agreed within 0.13 meV per atom in nine of ten, but about one magnetic run in fifty ended in another state."}, "notes": ["A learned potential took the relaxation's first steps, and DFT finished it. No distortion of lower symmetry was looked for, except any that an order of spins or orbitals brings, so the crystal may be unstable against one.", "The hull is built from a list of measured and predicted phases of these elements, in the same method. Most of those were relaxed by a learned potential and then loosely by DFT, which in a few left the potential's cell as it was.", "The states at the Fermi level are averaged over about 0.1 eV.", "A label such as Mg1 counts that element's sites, in the structure's order.", "The formation energy is relative to bcc Ba, hcp Mg and diamond Ge.", "Our list of phases has no other structure of this formula, so none was compared."], "values": {"formation_energy_eV_per_atom": -0.403, "energy_above_hull_meV_per_atom": 49, "cohesive_energy_eV_per_atom": 2.76, "band_gap_eV": 0.0, "states_at_fermi_level_per_eV_per_atom": 0.37, "unenhanced_sommerfeld_coefficient_mJ_per_K2_per_mol_of_atoms": 0.86, "density_g_per_cm3": 3.66, "volume_Å3_per_atom": 26.33, "magnetic_order": "none", "dimensions_of_bonding": 3, "is_polar": false, "nearest_neighbours_Å": {"Mg–Ge": 2.7, "Ba–Mg": 3.52}, "neighbours": {"Ba": "9 Mg (3 at 3.52 and 6 at 3.80 Å) and 6 Ge at 3.56 Å", "Mg1": "2 Ge at 2.70 Å (118° apart), 6 Mg (2 at 2.98 and 4 at 3.21 Å) and 2 Ba at 3.52 Å", "Mg2": "3 Ge (2 at 2.86 and 1 at 2.88 Å), 4 Mg at 3.21 Å and 4 Ba at 3.80 Å", "Ge": "5 Mg (2 at 2.70, 2 at 2.86 and 1 at 2.88 Å) and 4 Ba at 3.56 Å"}, "lowest_mixture_of_other_formulas": [{"formula": "Ba5Mg19Ge12", "space_group": "P-62m", "share_of_atoms": 0.468, "formation_energy_eV_per_atom": -0.485, "structure_is_by_analogy": true}, {"formula": "BaMgGe", "space_group": "P4/nmm", "share_of_atoms": 0.351, "formation_energy_eV_per_atom": -0.643, "structure_is_from": "the Materials Project"}, {"formula": "Mg", "share_of_atoms": 0.182}], "energy_above_that_mixture_meV_per_atom": 49}, "structure": {"cell": {"a": 8.501, "c": 4.628}, "sites": [["Ba", "2c", "1/3", "2/3", 0], ["Mg", "3f", 0.2027, 0, 0], ["Mg", "3g", 0.705, 0, 0.5], ["Ge", "3g", 0.3668, 0, 0.5]], "relaxed_in": "r²SCAN", "before_relaxation": {"source": "a calculated one from the Alexandria database", "space_group": "P-62m", "cell": {"a": 8.53, "c": 4.652}, "sites": [["Ba", "2c", "1/3", "2/3", 0], ["Mg", "3f", 0.2017, 0, 0], ["Mg", "3g", 0.7054, 0, 0.5], ["Ge", "3g", 0.3683, 0, 0.5]]}}, "notes_on_the_results": {"notes": ["The relaxed crystal is itself among the listed phases, one from Alexandria.", "No moments survive from a start with parallel spins."]}, "run_times": {"relaxation_and_ground_state": ["The learned potential PET-MAD, first guess at the structure, which DFT may not use (11 atoms): 12 s on 4 vCPUs (AMD EPYC).", "r²SCAN single point, 4 runs (11 atoms): from 8 s (128 k-points, light settings) to 17 s (45 k-points, spin-polarised) on 4 vCPUs (AMD EPYC), summing to 53 s.", "r²SCAN relaxation (11 atoms, 200 k-points, 4 steps): 11 s on 16 vCPUs (AMD EPYC).", "r²SCAN single point with band energies (11 atoms, 225 k-points, bands at 88 k-points): 11 s on 16 vCPUs (AMD EPYC).", "Together these used 10 vCPU-minutes."]}}